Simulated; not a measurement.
{"formula": "SnI2", "space_group": "P6_3mc", "property": "band gap", "method": {"name": "HSE06, without phonons or spin–orbit coupling, but for the values that name the coupling", "program": "dft", "known_error": "In our tests on 31 oxides and halides of Zn, Cd, Ga, In, Ge, Sn or Sb, HSE06's gap was nearly always narrower than the measured one, by 0.55 eV on average."}, "notes": ["The change that spin–orbit coupling makes to the gap is from HSE06 made self-consistent with it."], "values": {"band_gap_eV": 2.33, "gap_type": "direct", "valence_top_at": "Γ", "conduction_bottom_at": "Γ", "least_direct_gap_eV": 2.33, "band_gap_with_spin_orbit_eV": 2.12, "least_direct_gap_with_spin_orbit_eV": 2.12}, "measured": ["Measured on SnI2 (C2/m): band gap 2.4 eV.", "Measured on SnI2 (layered 2H-PbI2 type (1T) monolayer, P-3m1): band gap 2.9 eV (monolayer, film, scanning tunnelling spectroscopy).", "Measured on SnI2 (layered 2H-PbI2 type (1T) monolayer, P-3m1): band gap 2.94 eV (monolayer, film, scanning tunnelling spectroscopy)."], "structure": {"cell": {"a": 4.471, "c": 14.097}, "sites": [["Sn", "2b", "1/3", "2/3", 0], ["I", "2a", 0, 0, 0.1321], ["I", "2b", "1/3", "2/3", 0.3678]], "relaxed_in": "r²SCAN+rVV10", "starting_structure": "a calculated one from the Open Quantum Materials Database"}, "ground_state": {"method": "r²SCAN+rVV10", "program": "dft", "energy_above_hull_meV_per_atom": 0, "band_gap_eV": 1.98, "band_gap_with_spin_orbit_eV": 1.79, "magnetic_order": "none"}, "run_times": {"this_property": ["HSE06 single point with band energies (6 atoms, 50 k-points, bands at 1 k-point): 17 s on 16 vCPUs (Intel Xeon).", "HSE06 single point (6 atoms, 32 k-points): 12 s on 16 vCPUs (Intel Xeon).", "HSE06+SOC single point (6 atoms, 32 k-points): 99 s on 16 vCPUs (Intel Xeon).", "Together these used 34 vCPU-minutes."]}}